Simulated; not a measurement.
{"formula": "Rb3Dy2TmO6", "space_group": "C2/m", "property": "effective masses", "method": {"name": "r²SCAN without spin–orbit coupling or phonons, as the bare bands' conductivity masses, averaged over each edge's carriers at 300 K", "program": "Our DFT code and BoltzTraP2 26.3.1", "known_error": "We have no test with 4f electrons in the core, and in our tests against HSE06 with spin–orbit coupling, r²SCAN's mean masses were 8% off for the electrons of 12 semiconductors and 13% off for the holes of nine, which were mostly too light."}, "notes": ["A carrier's mass is the harmonic mean over directions.", "The distance to the next band is the least at one k-point, among the states within 0.1 eV of the edge.", "Real 4f levels, which are left out, can lie within the gap, and then take the place of a band edge.", "Coordinates of k are in the reciprocal axes of the conventional cell.", "The remaining notes are on the crystal's structure and ground state.", "Dy and Tm are calculated as trivalent, with their 4f electrons held in the core, so those moments and levels are left out. Their PAW files are pslibrary's, regenerated with an added f projector that was set by agreement with VASP.", "Tm's empty 4f level may really lie below the conduction band, and narrow the gap.", "The gap in r²SCAN is usually too narrow, unless a real 4f level lies inside it."], "structure": {"cell": {"a": 5.986, "b": 10.368, "c": 6.8, "beta": 107.06}, "sites": [["Rb", "2a", 0, 0, 0], ["Rb", "4g", 0, 0.3336, 0], ["Dy", "4h", 0, 0.1667, 0.5], ["Tm", "2d", 0, 0.5, 0.5], ["O", "4i", 0.2294, 0, 0.6749], ["O", "8j", 0.2227, 0.3356, 0.6748]], "relaxed_in": "r²SCAN", "starting_structure": "a calculated one from the Alexandria database"}, "values": {"electron_mass_mₑ": 0.58, "electron_masses_by_direction_mₑ": {"along b": 0.55, "along a": 0.55, "normal to the ab plane": 0.64}, "electron_density_of_states_mass_mₑ": 1.3, "effective_density_of_conduction_states_at_300_K_per_cm3": 3.7e+19, "conduction_bottom_at": "zone-boundary point k = (0, 1, 0)", "distance_to_the_next_conduction_band_eV": 0.92, "hole_mass_mₑ": 2.3, "hole_masses_by_direction_mₑ": {"at 2° from a": 1.9, "along b": 2.0, "at 2° from the normal to the ab plane": 3.5}, "hole_density_of_states_mass_mₑ": 6.8, "effective_density_of_valence_states_at_300_K_per_cm3": 4.4e+20, "valence_top_at": "Γ", "distance_to_the_next_valence_band_eV": 0.0}, "ground_state": {"method": "r²SCAN", "program": "our DFT code", "energy_above_hull_meV_per_atom": 2, "magnetic_order_without_4f_moments": "none"}, "notes_on_the_results": {"notes": ["Two bands meet at the valence top, to within 5 meV."]}, "run_times": {"this_property": ["Our DFT code, r²SCAN single point with band energies, 5 runs (12 atoms, 48 k-points): from 6 s (bands at 276 k-points) to 15 s (bands at 255 k-points) on 16 vCPUs, summing to 48 s.", "BoltzTraP2, band interpolation and Boltzmann transport (12 atoms, 8 bands, 579 irreducible k-points): 10 s on 4 vCPUs (AMD EPYC).", "Together these used 13 vCPU-minutes."]}}